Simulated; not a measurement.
{"formula": "Ca2Pd7GaP3", "space_group": "I-4m2", "property": "Bader charges", "method": {"name": "r²SCAN, with Bader's analysis of the density", "program": "our DFT code", "known_error": "In our tests on over 100 crystals, our DFT code's and VASP's mean charges of an element differed by 0.01 e in the median, and by about 0.3 e at most, in perchlorates, where our DFT code's match a calculation with all the electrons."}, "notes": ["Sites are numbered by element in the order of the structure's list, and are given only where an element's atoms differ by 0.05 e or more.", "A Bader charge is not an oxidation state: in a salt it's usually smaller, and in an alloy it also counts how the atoms share the space.", "Our own script averages the atoms' charges, and gives any maximum of the density on a bond between two like atoms of a non-metal or metalloid to those atoms.", "Electrons between the atoms, as in an electride, count as an atom's unless the density has a maximum there."], "structure": {"cell": {"a": 4.093, "c": 26.022}, "sites": [["Ca", "4e", 0, 0, 0.3363], ["Pd", "2a", 0, 0, 0], ["Pd", "4e", 0, 0, 0.2092], ["Pd", "4f", 0, 0.5, 0.0697], ["Pd", "4f", 0, 0.5, 0.5714], ["Ga", "2b", 0, 0, 0.5], ["P", "2c", 0, 0.5, 0.25], ["P", "4e", 0, 0, 0.1198]], "relaxed_in": "r²SCAN", "starting_structure": "a calculated one, made by putting other elements into a structure from the Materials Project or the Crystallography Open Database and relaxing it with the learned potential PET-OMat"}, "values": {"mean_charges_e": {"Ca": 1.44, "Pd": -0.31, "Ga": 0.63, "P": -0.46}, "charges_of_unlike_sites_e": {"Pd1": -0.23, "Pd2": -0.45, "Pd3": -0.25, "Pd4": -0.25, "P1": -0.55, "P2": -0.42}, "mean_basin_volumes_Å3": {"Ca": 12.8, "Pd": 18.2, "Ga": 12.8, "P": 17.4}}, "ground_state": {"method": "r²SCAN", "program": "our DFT code", "energy_above_hull_meV_per_atom": 0, "magnetic_order": "none"}, "run_times": {"this_property": ["Our DFT code, r²SCAN single point with Bader charges (13 atoms, 400 k-points): 57 s on 4 vCPUs (AMD EPYC)."]}}